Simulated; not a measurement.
{"formula": "MgTe2", "space_group": "Pa-3", "property": "electric field gradients and quadrupole couplings", "method": {"name": "r²SCAN+rVV10", "program": "dft", "known_error": "In our tests on 74 crystals, 83 quadrupole couplings of various elements lay typically 10% from the measured ones, and within 25% four times in five, though small ones can be far off."}, "notes": ["The gradients are for atoms at rest. Vzz is the tensor's principal value of largest size. A coupling is the size of eQVzz/h, for the isotope's tabulated quadrupole moment Q (Stone, IAEA, INDC(NDS)-0833, 2021).", "Spin–orbit coupling is left out, which can move the gradients at and beside Te. In our tests it moved some heavy elements' by next to nothing, and Bi's in Bi₂Se₃ by over half.", "The remaining notes are on the crystal's structure and ground state.", "The gap in r²SCAN+rVV10 is typically 20 to 30% too narrow, by our tests."], "values": {"sites": {"Mg": {"Vzz_1e21_V_per_m2": 0.22, "asymmetry": 0.0, "Vzz_axis": "along ⟨111⟩", "isotope": "25Mg", "quadrupole_coupling_size_MHz": 1.04, "highest_NQR_line_MHz": 0.311}, "Te": {"Vzz_1e21_V_per_m2": 72.5, "asymmetry": 0.0}}}, "structure": {"cell": {"a": 7.044}, "sites": [["Mg", "4a", 0, 0, 0], ["Te", "8c", 0.3868, 0.3868, 0.3868]], "relaxed_in": "r²SCAN+rVV10", "starting_structure": "a measured one from the Crystallography Open Database"}, "ground_state": {"method": "r²SCAN+rVV10", "program": "dft", "energy_above_hull_meV_per_atom": 0, "magnetic_order": "none"}, "run_times": {"this_property": ["r²SCAN+rVV10 single point with electric field gradients (12 atoms, 108 k-points): 7 s on 4 vCPUs (AMD EPYC)."]}}